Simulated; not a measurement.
{"formula": "PtGeSe", "space_group": "Pca2_1", "property": "electronic permittivity and Born charges", "method": {"name": "HSE06 perturbation theory, with the ions held, on the structure from r²SCAN", "program": "dft", "known_error": "In our tests of HSE06 on 19 crystals without moments, the electronic permittivity was typically 2% from the measured one, and at worst 35% too low."}, "notes": ["Those differ slightly, which adds to the error of any difference between the runs, and can by itself fail a check.", "The structure's stability wasn't tested in HSE06.", "The values leave out spin–orbit coupling."], "caution": "Some of these results are doubtful; see the notes after them.", "structure": {"cell": {"a": 6.054, "b": 6.111, "c": 6.025}, "sites": [["Pt", "4a", -0.0095, 0.2605, 0], ["Ge", "4a", 0.1177, 0.6253, 0.1212], ["Se", "4a", 0.1166, 0.1368, 0.3886]], "relaxed_in": "r²SCAN", "starting_structure": "a measured one from the Crystallography Open Database"}, "values": {"electronic_permittivity": null, "refractive_index": null, "principal_refractive_indices": null, "birefringence": null, "reflectance_below_the_gap": null, "electronic_polarisability_Å3_per_formula_unit": null, "electronic_permittivity_tensor": null, "born_charges_e": null}, "ground_state": {"method": "r²SCAN", "program": "dft", "energy_above_hull_meV_per_atom": 0, "magnetic_order": "none"}, "notes_on_the_results": {"notes": ["The numbers that follow are only as calculated, and are too unsure to count as results. The response to a field didn't converge with the k-points of our usual mesh, and no finer one was run.", "Electronic permittivity ε∞, with the ions held: 16.35 along a, 16.20 along b and 16.58 along c, with a mean of 16.37. Well below the gap and above the vibrations, the mean gives a refractive index of 4.047, and the birefringence is 0.048.", "Born charges in e, as means over directions: Pt −2.45 (principal values −3.52, −1.94 and −1.90), Ge +3.66 (principal values +3.36, +3.50 and +4.11), Se −1.20 (principal values −1.62, −1.50 and −0.48).", "Where the gap without exact exchange is narrow or closed, as it is here, HSE06's electronic permittivity can be far off.", "The remaining notes are on the crystal's structure and ground state.", "At its size, the gap in r²SCAN is typically 20 to 40% too narrow, by our tests, and can be under half the real one."]}, "run_times": {"this_property": ["HSE06 single point (12 atoms, 36 k-points): 31 s on 16 vCPUs (AMD EPYC).", "HSE06 DFPT permittivity and Born charges with their ground state (12 atoms, 36 k-points): 21 min on 16 vCPUs (AMD EPYC).", "r²SCAN DFPT permittivity and Born charges with their ground state (12 atoms, 36 k-points): 97 s on 16 vCPUs (AMD EPYC).", "r²SCAN DFPT permittivity and Born charges with their ground state (12 atoms, 96 k-points, 8×8×8 k-mesh for the density and further k-points of its own for the field's response): 2.2 min on 16 vCPUs (AMD EPYC).", "Together these used 6.7 vCPU-hours."]}}